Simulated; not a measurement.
{"conductor": "W (bcc)", "boundary": "Σ77 (645)[11-2] symmetric tilt boundary", "disorientation_deg": 55.1, "series": ["The resistance of grain boundaries in W (bcc): symmetric tilt about [11-2]", "The resistance of the Σ77 (645)[11-2] symmetric tilt boundary in cubic conductors"], "method": "Landauer transmission at zero bias between two semi-infinite perfect crystals, from plane-wave PAW DFT in our DFT code, in r²SCAN, PBEsol, LAK (the meta-GGA of Lebeda, Aschebrock and Kümmel) and PBEsol+SOC (with spin–orbit coupling), all on one structure. The junction's potential comes from a slab of 270 atoms, with about 15 Å or more of each crystal, k-points that span 38 Å or more, a Gaussian smearing of 0.1 eV and no search for lower electronic states. Each crystal's potential comes from a bulk run of its own. The plane waves fade out smoothly around 330 eV in r²SCAN, 330 eV in PBEsol, 570 eV in LAK and 330 eV in PBEsol+SOC. The conductance per area, G, is averaged over the electrons' energies at 300 K, with the atoms at rest, and is summed over 419 inequivalent k-points in r²SCAN, which the program refined. With G₁ and G₂ the perfect crystals' ballistic conductances, the specific resistance is 1/G − (1/G₁ + 1/G₂)/2, a formula that takes the arriving electrons' directions to be randomised. 1 fΩ m² is 10⁻¹⁵ Ω m². In r²SCAN, PBEsol, LAK and PBEsol+SOC we left out the program's second self-consistent run, at 300 K and on refined k-points.", "structure_found_by": "The clean boundary is flat, ordered and at 0 K. 1,393 trials on interatomic potentials, ranked by the learned potential PET-MAD, proposed its forms. r²SCAN relaxed the best in a periodic bicrystal, whose boundaries are about 13 Å apart, and this is the lowest that ended soundly, or the simplest that ties with it. It was then set between two perfect crystals at r²SCAN's lattice, which were held at the offset of that bicrystal's grains, and r²SCAN relaxed the 19 Å between them again, in a slab with about 7 Å or more of each.", "tests": "On 15 ordered grain boundaries in 11 conductors, 25 Å of each crystal in the slab changed the resistance by at most 0.5%. Relaxing a region about 10 Å thicker around each of those boundaries changed its resistance by at most 2%. As a second code, SIESTA with TBtrans repeated 200 of our smaller ordered boundaries in PBEsol, on the same structures and by the same formula. Of those, 95 had a guest, and 183 were drawn at random. It gave no result on 2 more. Our DFT code's whole resistance differed from SIESTA's by a median 1.3%, and by at most 20%.", "lab_check": "This method missed its lab check. As a share of what measured polycrystals show for each boundary crossed, which is itself uncertain by up to twofold, the median resistance of clean coincidence boundaries was about 90% in Al, 20% in Cu and 20% in Ni. Against less certain measurements it was about 50% in Au and 80% in Mo. Aluminium's coherent twin resisted 9 times as much as in its one measurement, in each of two programs. Earlier studies by this method missed too, as real boundaries in bulk metals resisted more than the calculated ones.", "doubts": ["Some of these results are doubtful; see the notes after them."], "results": {"r²SCAN": {"specific_resistance_fOhm_m2": 1.37, "conductance_per_fOhm_m2": 0.3908, "perfect_crystal's_ballistic_conductance_per_fOhm_m2": 0.84, "percent_of_channels_reflected": 53.5, "program's_estimate_of_the_k_sum's_error_in_the_conductance_percent": 0.8}, "PBEsol": {"specific_resistance_fOhm_m2": 1.23, "conductance_per_fOhm_m2": 0.4332, "perfect_crystal's_ballistic_conductance_per_fOhm_m2": 0.926, "percent_of_channels_reflected": 53.2, "program's_estimate_of_the_k_sum's_error_in_the_conductance_percent": 0.8}, "LAK": {"specific_resistance_fOhm_m2": 1.63, "conductance_per_fOhm_m2": 0.3342, "perfect_crystal's_ballistic_conductance_per_fOhm_m2": 0.733, "percent_of_channels_reflected": 54.4, "program's_estimate_of_the_k_sum's_error_in_the_conductance_percent": 0.7}, "PBEsol+SOC": {"specific_resistance_fOhm_m2": 1.46, "conductance_per_fOhm_m2": 0.3669, "perfect_crystal's_ballistic_conductance_per_fOhm_m2": 0.787, "percent_of_channels_reflected": 53.4, "program's_estimate_of_the_k_sum's_error_in_the_conductance_percent": 0.9}}, "range_across_methods_as_percent_of_their_mean": 28.1, "resistivity_that_one_such_boundary_across_a_line_every_10_nm_would_add_uOhm_cm": {"r²SCAN": 13.7, "PBEsol": 12.3, "LAK": 16.3, "PBEsol+SOC": 14.6}, "copper_calculated_likewise": {"boundary": "Σ5 (210)[001] symmetric tilt boundary", "specific_resistance_fOhm_m2": {"r²SCAN": 0.142, "PBEsol": 0.14, "LAK": 0.146}, "this_boundary's_over_that": {"r²SCAN": 9.6, "PBEsol": 8.8, "LAK": 11}}, "the_boundary": {"about": "In r²SCAN, for the clean boundary in the periodic bicrystal. A bond joins atoms within 3.83 Å. An atom is disturbed if its neighbours lie, as a root mean square, over a tenth of the shortest bond from their places in either grain.", "lattice_constants_A": [3.169, 3.169, 3.169], "energy_J_m2": 2.717, "excess_volume_A3_per_A2": 0.28, "repeat's_area_A2": 88.1, "the_boundary's_plane_is": "no mirror or glide plane", "disturbed_atoms_per_nm2": 30.6, "net_bonds_missing_per_nm2": 9.1, "shortest_distances_A": {"bicrystal": {"W–W": 2.43}, "bulk": {"W–W": 2.74}}}, "its_electrons": {"method": "r²SCAN", "percent_reflected_at_0.15_eV_below_the_Fermi_level_at_it_and_0.15_eV_above": [53, 53, 56], "least_and_most_Bader_charge_e": {"between_the_crystals": {"W": [-0.23, 0.12]}, "in_the_lower_crystal": {"W": 0.01}}}, "structure": {"repeat_in_the_plane_A": [[7.7624, 0.0, 0.0], [1.2937, 11.3525, 0.0]], "lower_crystal": {"fills_the_heights_below_A": 3.392, "vectors_A": [[7.7624, 0.0, 0.0], [1.2937, 11.3525, 0.0], [2.5875, 4.5705, 0.1806]], "atoms_A": [["W", 1.439, 6.625, 6.371]]}, "atoms_between_A": [["W", 6.613, 1.615, 3.484], ["W", 1.434, 6.189, 3.662], ["W", 4.024, 10.753, 3.848], ["W", 5.321, 3.97, 4.023], ["W", 7.905, 8.542, 4.21], ["W", 1.439, 1.756, 4.383], ["W", 4.027, 6.333, 4.563], ["W", 6.614, 10.898, 4.749], ["W", 7.906, 4.117, 4.922], ["W", 2.734, 8.685, 5.11], ["W", 4.032, 1.899, 5.282], ["W", 6.611, 6.479, 5.464], ["W", 1.435, 11.043, 5.639], ["W", 2.736, 4.268, 5.801], ["W", 5.32, 8.836, 6.018], ["W", 6.613, 2.048, 6.19], ["W", 1.438, 6.628, 6.374], ["W", 4.03, 11.184, 6.561], ["W", 5.324, 4.412, 6.729], ["W", 7.907, 8.979, 6.913], ["W", 1.444, 2.186, 7.062], ["W", 4.034, 6.788, 7.282], ["W", 5.315, -0.015, 7.471], ["W", 7.898, 4.563, 7.622], ["W", 2.727, 9.137, 7.831], ["W", 4.034, 2.335, 7.995], ["W", 6.618, 6.931, 8.187], ["W", 0.149, 0.125, 8.336], ["W", 2.742, 4.697, 8.449], ["W", 5.316, 9.289, 8.767], ["W", 6.598, 2.501, 8.912], ["W", 1.435, 7.078, 9.105], ["W", 2.744, 0.268, 9.291], ["W", 5.338, 4.86, 9.436], ["W", 7.894, 9.438, 9.611], ["W", 1.437, 2.642, 9.694], ["W", 4.028, 7.269, 9.995], ["W", 5.288, 0.436, 10.243], ["W", 7.865, 5.028, 10.379], ["W", 2.749, 9.562, 10.597], ["W", 4.064, 2.745, 10.733], ["W", 6.603, 7.36, 10.88], ["W", 0.151, 0.586, 10.935], ["W", 2.768, 5.121, 10.951], ["W", 5.224, 9.745, 11.624], ["W", 6.534, 3.038, 11.721], ["W", 1.396, 7.627, 11.926], ["W", 2.699, 0.736, 12.031], ["W", 5.239, 5.372, 12.124], ["W", 7.869, 9.911, 12.171], ["W", 1.423, 3.107, 12.193], ["W", 2.472, 5.64, 13.308], ["W", 7.655, 1.098, 13.398], ["W", 6.382, 7.893, 13.43], ["W", 3.822, 3.335, 13.457], ["W", 2.535, 10.164, 13.499], ["W", 7.592, 5.551, 13.76], ["W", 5.001, 0.98, 13.832], ["W", 3.778, 7.834, 14.112], ["W", 1.111, 3.274, 14.66], ["W", 7.61, 10.061, 14.718], ["W", 5.06, 5.482, 14.829], ["W", 2.486, 0.906, 14.894], ["W", 1.17, 7.707, 15.047], ["W", 6.255, 3.094, 15.275], ["W", 5.0, 9.903, 15.407], ["W", 2.456, 5.318, 15.785], ["W", 7.624, 0.731, 15.923], ["W", 6.344, 7.529, 16.039], ["W", 3.751, 2.93, 16.207], ["W", 2.463, 9.729, 16.337], ["W", 7.6, 5.185, 16.593], ["W", 5.012, 0.596, 16.74], ["W", 3.745, 7.405, 16.911], ["W", 1.15, 2.804, 17.189], ["W", 7.623, 9.589, 17.311], ["W", 5.03, 5.023, 17.492], ["W", 2.445, 0.441, 17.64], ["W", 1.151, 7.243, 17.824], ["W", 6.312, 2.66, 18.02], ["W", 5.029, 9.449, 18.177], ["W", 2.45, 4.88, 18.418], ["W", 7.618, 0.297, 18.576], ["W", 6.32, 7.094, 18.745], ["W", 3.735, 2.509, 18.934], ["W", 2.446, 9.297, 19.092], ["W", 7.613, 4.729, 19.293], ["W", 5.027, 0.153, 19.458], ["W", 3.739, 6.949, 19.648], ["W", 1.146, 2.362, 19.849], ["W", 7.616, 9.15, 20.012], ["W", 5.032, 4.578, 20.197], ["W", 2.444, 0.001, 20.368], ["W", 1.148, 6.794, 20.55], ["W", 6.321, 2.217, 20.735], ["W", 5.03, 9.007, 20.908], ["W", 2.441, 4.436, 21.1], ["W", 8.909, 11.21, 21.274], ["W", 6.324, 6.645, 21.449], ["W", 3.737, 2.071, 21.63], ["W", 2.441, 8.857, 21.81], ["W", 7.613, 4.289, 21.997], ["W", 6.321, 11.07, 22.175], ["W", 3.737, 6.503, 22.351]], "upper_crystal": {"fills_the_heights_above_A": 22.447, "vectors_A": [[-7.7624, 0.0, 0.0], [-1.2937, -11.3525, 0.0], [-2.5875, -4.5705, 0.1806]], "atoms_A": [["W", 7.618, 4.727, 19.287]]}}, "notes_on_the_results": {"doubts": ["In the transmission's longer slab r²SCAN leaves a force of 0.13 eV/Å on a relaxed atom."]}, "run_times": ["r²SCAN relaxation between two leads, in our DFT code (182 atoms): 35 s on one H100.", "r²SCAN transmission in our DFT code (270 atoms): 822 s on one H100.", "PBEsol transmission in our DFT code (270 atoms): 931 s on one H100.", "LAK transmission in our DFT code (270 atoms): 721 s on one H100.", "PBEsol+SOC transmission in our DFT code (270 atoms): 3,928 s on one H100."]}